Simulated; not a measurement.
{"formula": "RhPb2", "space_group": "I4/mcm", "property": "Bader charges", "method": {"name": "r²SCAN, with Bader's analysis of the density", "program": "our DFT code", "known_error": "In our tests on over 100 crystals, our DFT code's and VASP's mean charges of an element differed by 0.01 e in the median, and by about 0.3 e at most, in perchlorates, where our DFT code's match a calculation with all the electrons."}, "notes": ["A Bader charge is not an oxidation state: in a salt it's usually smaller, and in an alloy it also counts how the atoms share the space.", "Our own script averages the atoms' charges, and gives any maximum of the density on a bond between two like atoms of a non-metal or metalloid to those atoms.", "Electrons between the atoms, as in an electride, count as an atom's unless the density has a maximum there.", "The values leave out spin–orbit coupling."], "structure": {"cell": {"a": 6.722, "c": 5.886}, "sites": [["Rh", "4a", 0, 0, 0.25], ["Pb", "8h", 0.1657, 0.6657, 0]], "relaxed_in": "r²SCAN", "starting_structure": "a measured one from the Crystallography Open Database"}, "values": {"mean_charges_e": {"Rh": -0.51, "Pb": 0.26}, "mean_basin_volumes_Å3": {"Rh": 18.8, "Pb": 23.8}}, "ground_state": {"method": "r²SCAN", "program": "our DFT code", "energy_above_hull_meV_per_atom": 13, "magnetic_order": "none"}, "run_times": {"this_property": ["Our DFT code, r²SCAN single point with Bader charges (6 atoms, 9×9×9 k-mesh): 14 s on 4 vCPUs (AMD EPYC)."]}}